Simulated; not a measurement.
{"material": "P4/mmm FePt(101) on Pm-3m PrHg(111)", "family": "joints between two conductors", "design": {"substrate": "PrHg", "film": "FePt", "fit": 1}, "method": "One abrupt interface between two stoichiometric slabs in vacuum, at 0 K, with the film strained to the substrate. Indices are on the axes of each space group's standard setting. Each crystal was relaxed beforehand in r²SCAN+rVV10 in VASP. The learned potential PET-MAD ranked its faces and endings, and with D3 chose the arrangement, and but for magnetic metals and some other magnets set the film's thinning and inner displacements and each slab's far face, which DFT holds as they are. r²SCAN+rVV10 in our DFT code (PAW, 480 eV, dipole correction) relaxed up to 6 Å on each side of the interface, and the same atoms of each slab alone, for up to three pairs of endings. The values are those of the pair with the highest work of separation less the cost of its two cuts, which is the potential's less what the bare slabs gain in DFT.", "check_against_measurements": {"summary": "The works were compared with published values for 30 pairs. The 6 pairs of solid elements, whose values rest on estimated surface energies, were 0.27 J/m² off (root mean square), but the 24 of a metal on a carbide, nitride or boride, mostly measured as liquid drops and then raised by 28% (the median by which the solid metals' calculated surface energies exceed their liquids' measured surface tensions), were 1.3 J/m² too high on average, and their differences hardly beat predicting none (1.15 against 1.26 J/m²). The work functions of 41 faces, nearly all of elements, were 0.31 eV off, and 0.11 eV too low on average. Works between other compounds, and the distance, are unchecked. About a fifth of the library was added after this comparison: most of its magnets, ordered alloys and semimetals, every crystal of over 24 atoms, and those with Pr, Nd or a noble gas.", "properties": {"work of separation": {"bar": "missed, with an error in a change of 1.18 J/m², against a bar of 0.45 and 1.44 for predicting no change", "least_change_taken_as_resolved": "1.45 J/m²"}, "contact potential": {"bar": "missed, with an error in a change of 0.41 eV, against a bar of 0.30 and 0.82 for predicting no change", "least_change_taken_as_resolved": "0.45 eV"}}}, "warnings": ["The 4f electrons of Pr are held in the core, as for a trivalent atom, by pslibrary's PAW files with an added f projector that was set by agreement with VASP.", "Nothing tests how far the two crystals would react in time, or whether this interface could be grown. Other faces, endings or oxygen contents can give very different values."], "substrate": {"formula": "PrHg", "space_group": "Pm-3m", "lattice_lengths_A": [3.825, 3.825, 3.825], "face": "(111)", "cells_in_the_ending": 1, "outer_planes_before_relaxing": "Pr, Hg at 1.1 Å, Pr at 2.2 Å", "on_the_relaxed_bare_face": "each element's outermost atom lies at a depth of 0.0 Å for Pr and 0.7 Å for Hg", "bare_work_function_eV": 2.64}, "film": {"formula": "FePt", "space_group": "P4/mmm", "lattice_lengths_A": [2.727, 2.727, 3.709], "face": "(101)", "cells_in_the_ending": 1, "outer_planes_before_relaxing": "FePt, FePt at 2.2 Å", "on_the_relaxed_bare_face": "each element's outermost atom lies at a depth of 0.0 Å for Fe and 0.2 Å for Pt", "note": "The lattice lengths are the unstrained crystal's, and the bare levels the strained film's.", "bare_work_function_eV": 4.84}, "fit": "2 cells of FePt(101) on 1 of PrHg(111), with [11-1] along [10-1], in 25.3 Å² and 36 atoms; the film is strained by +1.8% and −0.8% in the plane and −0.5% along its normal", "values": {"work_of_separation_J_per_m2": 2.7, "shortest_distance_across_A": 2.5, "contact_potential_eV": 2.19}, "standard_errors": {"work_of_separation_J_per_m2": 0.02, "contact_potential_eV": 0.51, "shortest_distance_across_A": 0.12}, "definitions": {"work_of_separation_J_per_m2": "The energy to part the interface into two relaxed slabs, with the film still strained.", "shortest_distance_across_A": "The shortest distance between an atom of the substrate and one of the film.", "contact_potential_eV": "The film's work function less the substrate's, on the bare faces that join.", "standard_errors": "Rough allowances for tied endings, a field in a slab, charge in r²SCAN's bands or a semimetal's gap on the k-mesh. They aren't statistical, and leave out the method's own error."}, "search": ["the learned potential PET-MAD, with D3's dispersion, relaxed 32 placings of 2 pairs of endings, and has a work of separation of 2.91 J/m² for this one", "PrHg ends, before relaxing and in one cell of its face, in Pr, Hg at 1.1 Å, Pr at 2.2 Å", "FePt ends, before relaxing and in one cell of its face, in FePt, FePt at 2.2 Å", "FePt's (101) is (111) on the fcc-like axes that are often used for it", "the potential has no spin, and was given La in place of Pr and Cr in place of Fe", "in the search, ferromagnetic FePt kept its bulk's structure throughout"], "other_endings": ["in the same DFT with PrHg ending in Hg, Pr at 1.1 Å, Hg at 2.2 Å, which ranks 0.07 J/m² behind: contact potential +1.17 eV and work of separation 2.65 J/m², with a bare work function of 3.67 eV for PrHg and Fe–Hg nearest across (its joined cell's furthest atom, of Hg, moved 0.38 Å)", "another pair of endings ties with the first, in this ranking or in the potential's alone, so its values could have come first"], "bonding": "shortest distance across 2.50 Å (Fe–Pr, the film's atom first); contacts within 1.17 times their covalent radii and 0.7 Å of both atoms' shortest: Fe–Pr 3.9 per nm² at 2.50 Å, Pt–Hg 7.9 per nm² at 2.90–2.91 Å, Fe–Hg 3.9 per nm² at 2.94 Å, Pt–Pr 15.8 per nm² at 3.17–3.43 Å", "structure": {"cell_A": [[5.41, 0.0, 0.0], [-2.705, 4.685, 0.0], [0.0, 0.0, 38.4]], "symbols": "Hg Pr Hg Pr Hg Pr Hg Pr Hg Pr Hg Pr Fe Pt Fe Pt Fe Pt Fe Pt Fe Pt Fe Pt Fe Pt Fe Pt Fe Pt Fe Pt Fe Pt Fe Pt", "substrate_atoms": 12, "positions_from_the_learned_potential_A": [[-0.01, 3.11, 6.85], [2.7, 1.55, 7.74], [2.7, 4.68, 8.8], [-0.01, 3.12, 10.05], [2.7, 1.56, 11.11], [-0.0, 0.0, 12.3], [0.0, 3.12, 13.41], [2.71, 1.56, 14.89], [2.7, 4.68, 15.38], [-0.03, 3.14, 17.54], [2.66, 1.59, 18.13], [5.32, 0.05, 18.43], [-1.46, 3.95, 31.55], [-0.11, 1.6, 31.55], [-0.04, 3.12, 29.36], [2.66, 3.12, 29.36], [1.38, 2.3, 27.18], [-1.32, 2.3, 27.18], [-1.25, 3.82, 24.99], [0.1, 1.48, 24.99], [0.17, 3.0, 22.8], [2.88, 3.0, 22.8], [-2.46, 4.52, 20.62], [-1.11, 2.18, 20.62], [2.59, 1.6, 31.55], [1.24, 3.95, 31.55], [4.02, 0.78, 29.36], [1.31, 0.78, 29.36], [-2.67, 4.64, 27.18], [0.03, 4.64, 27.18], [2.81, 1.48, 24.99], [1.45, 3.82, 24.99], [4.23, 0.66, 22.8], [1.53, 0.66, 22.8], [1.6, 2.18, 20.62], [0.24, 4.52, 20.62]], "relaxed_positions_A": [[-0.01, 3.11, 6.85], [2.7, 1.55, 7.74], [2.7, 4.68, 8.8], [-0.01, 3.12, 10.05], [2.7, 1.56, 11.11], [0.0, 0.0, 12.3], [0.0, 3.12, 13.41], [2.72, 1.55, 14.62], [2.71, 4.68, 15.38], [0.04, 3.1, 17.13], [2.75, 1.53, 17.86], [5.52, -0.07, 18.43], [-1.38, 3.92, 31.42], [-0.03, 1.58, 31.42], [0.04, 3.1, 29.24], [2.75, 3.1, 29.24], [1.47, 2.28, 27.05], [-1.24, 2.28, 27.05], [-1.17, 3.8, 24.85], [0.16, 1.47, 24.86], [0.23, 3.0, 22.5], [2.94, 2.97, 22.71], [-2.63, 4.66, 20.93], [-1.13, 2.24, 20.22], [2.68, 1.58, 31.42], [1.33, 3.92, 31.42], [4.1, 0.76, 29.24], [1.4, 0.76, 29.24], [-2.59, 4.62, 27.05], [0.12, 4.62, 27.05], [2.86, 1.48, 24.91], [1.51, 3.81, 24.86], [4.19, 0.71, 22.74], [1.61, 0.65, 22.72], [1.56, 2.24, 20.45], [0.2, 4.55, 20.23]], "largest_force_eV_per_A": 0.073}, "run_times": ["structure search with the learned potential PET-MAD and D3 (36 atoms): 89 s on 16 vCPUs (Intel Xeon).", "r²SCAN+rVV10 relaxation of a slab in our DFT code, 5 runs (12 to 36 atoms): 36 to 632 s each on 16 vCPUs (AMD EPYC, Intel Xeon).", "r²SCAN+rVV10 single point of a slab in our DFT code, 5 runs (12 to 36 atoms): 24 to 415 s each on 16 vCPUs (AMD EPYC, Intel Xeon)."]}